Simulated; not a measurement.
{"formula": "YbCr2Al20", "space_group": "Fd-3m", "property": "relaxed structure and formation energy", "method": {"name": "r²SCAN", "program": "dft", "known_error": "On magnetic metals in our tests, it missed measured formation enthalpies by 0.08 eV per atom and volumes by 2% on average."}, "notes": ["A learned potential took the relaxation's first steps, and DFT finished it. No distortion of lower symmetry was looked for, except any that an order of spins or orbitals brings, so the crystal may be unstable against one.", "The values with spin–orbit coupling rest on a further run, with no atom moved and the spins started along c. All the others leave it out.", "The hull is built from a list of measured and predicted phases of these elements, in the same method. Most of those were relaxed by a learned potential and then loosely by DFT, which in a few left the potential's cell as it was.", "In our tests the cohesive energies of 22 transition metals missed by 0.4 eV per atom on average, and a compound carries its elements' errors in proportion.", "The states at the Fermi level are averaged over about 0.1 eV.", "A label such as Al1 counts that element's sites, in the structure's order.", "Our list of phases has no other structure of this formula, so none was compared.", "r²SCAN binds trivalent Yb too weakly, by about 0.6 eV for each Yb atom beyond its usual error, and divalent YbCl₂ by 0.4, in our tests against measurement. It also puts Yb's filled 4f levels too high, which narrows the gap of a compound of divalent Yb or closes it. r²SCAN puts the magnetic metals Cr, Fe and Co too low in energy beside many of their compounds, so one that has been made can seem unstable, most of all where that element is among its competing phases. In our tests, the formation energies of CoSb, Co₂P, Zr₂Co, HfCo₂, FeGe, FeSi and Cr₃Si lay about 0.1 to 0.2 eV per atom above measured ones, but those of Pt's alloys with Cr or Fe (CrPt₃, FePt, FePt₃ and Fe₃Pt) lay about as far below.", "r²SCAN can give a metal moments that are too large, or that the real one lacks, and can choose the wrong order."], "structure": {"origin_choice": 2, "cell": {"a": 14.33}, "sites": [["Yb", "8a", 0.125, 0.125, 0.125], ["Cr", "16d", 0.5, 0.5, 0.5], ["Al", "16c", 0, 0, 0], ["Al", "48f", 0.4882, 0.125, 0.125], ["Al", "96g", 0.0587, 0.0587, 0.3257]], "relaxed_in": "r²SCAN", "before_relaxation": {"source": "a measured one from the Crystallography Open Database", "space_group": "Fd-3m", "origin_choice": 2, "cell": {"a": 14.473}, "sites": [["Yb", "8a", 0.125, 0.125, 0.125], ["Cr", "16d", 0.5, 0.5, 0.5], ["Al", "16c", 0, 0, 0], ["Al", "48f", 0.4869, 0.125, 0.125], ["Al", "96g", 0.059, 0.059, 0.3251]]}}, "values": {"formation_energy_eV_per_atom": -0.143, "energy_above_hull_meV_per_atom": 0, "cohesive_energy_eV_per_atom": 3.66, "band_gap_eV": 0.0, "states_at_fermi_level_per_eV_per_atom": 0.37, "unenhanced_sommerfeld_coefficient_mJ_per_K2_per_mol_of_atoms": 0.88, "density_g_per_cm3": 3.69, "volume_Å3_per_atom": 15.99, "magnetic_order": "ferromagnetic", "kind_of_order_is_decided_in_this_method": true, "net_moment_μB_per_formula_unit": 3.29, "formation_energy_with_spin_orbit_eV_per_atom": -0.144, "band_gap_with_spin_orbit_eV": 0.0, "states_at_fermi_level_with_spin_orbit_per_eV_per_atom": 0.39, "dimensions_of_bonding": 3, "is_polar": false, "nearest_neighbours_Å": {"Cr–Al": 2.54, "Al–Al": 2.69, "Yb–Al": 3.1}, "neighbours": {"Yb": "16 Al (4 at 3.10 and 12 at 3.17 Å)", "Cr": "12 Al (6 at 2.54 and 6 at 2.77 Å) [icosahedron]", "Al1": "12 Al at 3.07 Å and 2 Yb at 3.10 Å", "Al2": "2 Cr at 2.54 Å and 10 Al (2 at 2.69, 4 at 2.77 and 4 at 2.81 Å)", "Al3": "10 Al at 2.69 to 3.07 Å, 1 Cr at 2.77 Å and 1 Yb at 3.17 Å"}, "lowest_mixture_of_other_formulas": [{"formula": "Al", "share_of_atoms": 0.435}, {"formula": "CrAl3", "space_group": "I4/mmm", "share_of_atoms": 0.348, "formation_energy_eV_per_atom": -0.201, "structure_is_from": "the Materials Project"}, {"formula": "YbAl4", "space_group": "Imma", "share_of_atoms": 0.217, "formation_energy_eV_per_atom": -0.311, "structure_is_by_analogy": true}], "energy_above_that_mixture_meV_per_atom": -6}, "measured": ["Measured at an unlisted temperature: a = 14.473 Å (Kangas et al., Journal of Solid State Chemistry, 2012; COD 1562875). The relaxed volume is 2.9% smaller. In the measured cell, the relaxed fractional coordinates put every atom within 0.02 Å of its measured place.", "Measured: volume 16.48 Å³/atom (293 K, diffraction)."], "notes_on_the_results": {"notes": ["The formation energy is relative to fcc Yb, antiferromagnetic bcc Cr and fcc Al.", "The relaxed crystal is itself among the listed phases, one from the Materials Project, and the Materials Project or the COD lists a sample in its space group."]}, "run_times": {"relaxation_and_ground_state": ["The learned potential PET-OMat, first guess at the structure, which DFT may not use (46 atoms): 13 s on 4 vCPUs (AMD EPYC).", "r²SCAN single point (46 atoms, 16 k-points, spin-polarised): 57 s on 4 vCPUs (AMD EPYC).", "r²SCAN single point, 10 runs: from 16 s (46 atoms, 4×4×4 k-mesh, light settings) to 9.0 min (92 atoms, 64 k-points, spin-polarised) on 16 vCPUs (AMD EPYC), summing to 21 min.", "r²SCAN relaxation, 2 runs (spin-polarised, 4 steps): 2.2 min (46 atoms, 4×4×4 k-mesh) and 17 min (92 atoms, 36 k-points) on 16 vCPUs (AMD EPYC).", "r²SCAN single point with band energies (46 atoms, 5×5×5 k-mesh, bands at 32 k-points, spin-polarised): 85 s on 16 vCPUs (AMD EPYC).", "r²SCAN single point with density of states (46 atoms, 3×3×3 k-mesh, 6×6×6 k-mesh for the density of states, spin-polarised): 39 s on 16 vCPUs (AMD EPYC).", "r²SCAN+SOC single point with density of states (46 atoms, 3×3×3 k-mesh, 6×6×6 k-mesh for the density of states): 12 min on 16 vCPUs (AMD EPYC).", "Together these used 14 vCPU-hours."]}}